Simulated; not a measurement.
{"formula": "InP", "space_group": "F-43m", "property": "the optical frequencies, with the atoms that move in each", "method": {"name": "lattice dynamics at Γ, starting from the crystal as relaxed in vdW-DF3-opt2", "program": "VASP 6.6.1", "run_in": "vdW-DF3-opt2", "as_run": ["VASP calculated the vibrations at Γ from displacements in vdW-DF3-opt2, for the relaxed crystal."], "in_general": "The harmonic frequencies at the zone centre of the primitive cell are calculated in the ground state's own method and magnetic order, for a metal or an insulator. They leave out the longitudinal shift, anharmonicity and the rest of the zone, so they can't show that a crystal is stable. Against 15 or more crystals' measurements, r²SCAN's and HSE06's highest frequency was typically 2 or 3% off, more if soft. Our DFT code gives the force constants, or VASP the forces on displaced atoms, from which our own scripts take them. The scripts impose the crystal's symmetry and the acoustic sum rule, and find the modes."}, "notes": ["VASP calculated the vibrations at Γ from displacements in vdW-DF3-opt2, for the relaxed crystal."], "values": {"lowest_optical_vibration_at_Γ_in_cm⁻¹": 291, "highest_vibration_at_Γ_without_the_longitudinal_shift_in_cm⁻¹": 291}, "structure": {"cell": {"a": 5.917}, "sites": [["In", "4a", 0, 0, 0], ["P", "4c", 0.25, 0.25, 0.25]], "relaxed_in": "vdW-DF3-opt2", "starting_structure": "a measured one from the Crystallography Open Database"}, "notes_on_the_results": {"notes": ["Optical vibrations at Γ in cm⁻¹: 291 (×3). Its kinetic energy is 79% P and 21% In. In a polar crystal these are the transverse frequencies.", "Each element's frequency in cm⁻¹, if one of its atoms moved in every primitive cell, all in step, with the other atoms held, as a root mean square over sites and directions: In 134 and P 258. The root mean square of all the frequencies at Γ, with the three acoustic ones as zero, is 206 cm⁻¹."]}, "run_times": {"this_calculation": ["VASP, vdW-DF3-opt2 forces in one displaced cell for Γ phonons, 2 runs (2 atoms, 9×9×9 k-mesh): 30 to 31 s each on 16 vCPUs (AMD EPYC)."]}}